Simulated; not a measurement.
{"formula": "LaMgPd", "space_group": "P-62m", "property": "surface energy and work function", "of": {"face": "(1 0 -1 0)", "termination": "La, with Pd at 0.57 Å beneath it as cut"}, "method": {"name": "r²SCAN on a slab", "program": "dft", "known_error": "In our r²SCAN tests, work functions were 0.2 eV too low on average and up to 0.7 (37 faces of 16 crystals), and five elements' mean surface energies within 21% of measurement; compounds' are untested."}, "notes": ["The surface stress is rough: in our test on one face of a metal, it went from 0.8 to 1.9 N/m with the mesh and the thickness.", "The cut breaks 12.4 La–La (4.04 Å), 12.4 La–Mg (3.41 Å), 12.4 La–Pd (3.12 Å) and 6.2 Mg–Pd (3.05 Å) bonds per nm², for the two new faces together.", "The slab is bare and stoichiometric. A learned potential (PET-OMat) chose its cut and starting positions, from which r²SCAN relaxed it. A reconstruction may have been missed, and no other thickness was tried."], "structure": {"cell": {"a": 7.764, "c": 4.145}, "sites": [["La", "3f", 0.4181, 0, 0], ["Mg", "3g", 0.7673, 0, 0.5], ["Pd", "1a", 0, 0, 0], ["Pd", "2d", "1/3", "2/3", 0.5]], "relaxed_in": "r²SCAN", "starting_structure": "a calculated one from the Materials Project", "slab": {"atoms": 18, "thickness_A": 13.4, "surface_cell": {"a": 4.14, "b": 7.76, "gamma": 90.0}}}, "values": {"surface_energy_J_per_m2": 1.04, "work_function_eV": 2.7, "tensile_surface_stress_averaged_over_directions_N_per_m": 0.5, "outer_atoms_move_out_from_slab_middle_A": {"La": -0.17}}, "ground_state": {"method": "r²SCAN", "program": "dft", "energy_above_hull_meV_per_atom": 0, "magnetic_order": "none"}, "notes_on_the_results": {"notes": ["The remaining notes are on the crystal's structure and ground state.", "An estimate puts this formula's other structure higher. It rests on a stored DFT result in the DFT code's r²SCAN+rVV10, shifted by a fit to the scale of the DFT code's r²SCAN. Only the shift depends on a structure that a learned potential relaxed."]}, "run_times": {"this_property": ["The learned potential PET-OMat, first guess at the structure, which DFT may not use (9 atoms): 9 s on 4 vCPUs (AMD EPYC).", "The learned potential PET-OMat, screening and relaxations of candidate slabs, 3 runs (at most 112 atoms): from 35 s (1 face) to 4.9 min (10 faces) on 16 vCPUs (AMD EPYC), summing to 6.7 min.", "r²SCAN relaxation in a fixed cell, 4 runs (cell with vacuum): from 39 s (27 atoms, 25 k-points, 4 steps) to 7.5 min (54 atoms, 18 k-points, 8 steps) on 16 vCPUs (AMD EPYC), summing to 9.5 min.", "r²SCAN single point, 5 runs: from 40 s (27 atoms, 49 k-points, cell with vacuum) to 4.9 min (54 atoms, 42 k-points, cell with vacuum) on 16 vCPUs (AMD EPYC), summing to 8.1 min.", "r²SCAN single point, 3 runs (9 atoms): from 37 s (784 k-points) to 2.4 min (1,190 k-points) on 4 vCPUs (AMD EPYC), summing to 5.1 min.", "Together these used 6.8 vCPU-hours.", "These runs were for 4 cuts of its faces together."]}}